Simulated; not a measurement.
{"formula": "Ba2LaSbO6", "space_group": "C2/m", "property": "Seebeck coefficient against doping and temperature", "of": {"carriers": "electrons"}, "method": {"name": "Boltzmann equation at a constant relaxation time, on HSE06's bands with spin–orbit coupling, as our own script fitted them to its levels and r²SCAN's", "program": "The DFT code and BoltzTraP2 26.3.1", "known_error": "In our only tests with gaps over 1 eV in r²SCAN, on three oxides and TiCoSb, whose gaps reach 2.2 eV, it fell short of all 14 measured coefficients, typically by a third."}, "notes": ["BoltzTraP2 interpolated the bands from 367 k-points that symmetry leaves distinct, and misses further points near the edges by about 2 meV.", "Each mass is that of one parabolic band with as many electrons and the same conductivity or Seebeck coefficient.", "The values without an axis are for grains of all orientations side by side. In so low a symmetry the axes are the conductivity's principal ones, which are found anew at each doping and temperature.", "While one sign of carrier conducts, the coefficient depends on how the relaxation time changes with energy, and not on its length. The second set of values has scattering in proportion to the density of states, which in doped crystals missed measurements by more, nearly always falling short, and sometimes had the wrong sign.", "Doping only moves the Fermi level in the static crystal's bands, which is crude at 10²¹ per cm³. Phonon drag and polarons are left out, and whether the crystal can be so doped or so heated isn't calculated.", "The remaining notes are on the crystal's structure and ground state.", "The gap in r²SCAN is typically 20 to 30% too narrow, by our tests."], "values": {"net_doping_per_cm3": [1e+18, 1e+19, 1e+20, 1e+21], "seebeck_coefficient_microvolt_per_K": {"300 K": [-451, -261, -110, -40], "600 K": [-570, -375, -198, -78], "900 K": [-644, -447, -259, -109]}, "seebeck_coefficient_with_scattering_by_density_of_states_microvolt_per_K": {"300 K": [-371, -187, -58, -11], "600 K": [-480, -285, -114, -21], "900 K": [-545, -349, -164, -36]}, "seebeck_coefficient_by_axis_microvolt_per_K": {"best conducting": {"300 K": [-449, -259, -108, -40], "600 K": [-568, -372, -195, -78], "900 K": [-641, -444, -256, -108]}, "second": {"300 K": [-452, -262, -110, -41], "600 K": [-571, -375, -200, -78], "900 K": [-646, -449, -261, -110]}, "third": {"300 K": [-452, -262, -110, -40], "600 K": [-573, -377, -198, -77], "900 K": [-644, -447, -259, -108]}}, "conductivity_over_relaxation_time_1e18_per_ohm_m_s": {"300 K": [0.051, 0.51, 5.0, 42], "600 K": [0.049, 0.49, 4.8, 40], "900 K": [0.046, 0.45, 4.4, 37]}, "conductivity_over_relaxation_time_by_axis_1e18_per_ohm_m_s": {"best conducting": {"300 K": [0.056, 0.56, 5.4, 44], "600 K": [0.053, 0.53, 5.1, 41], "900 K": [0.048, 0.48, 4.7, 38]}, "second": {"300 K": [0.049, 0.49, 4.9, 42], "600 K": [0.048, 0.47, 4.7, 39], "900 K": [0.044, 0.44, 4.3, 36]}, "third": {"300 K": [0.049, 0.49, 4.8, 41], "600 K": [0.047, 0.47, 4.6, 39], "900 K": [0.044, 0.44, 4.3, 36]}}, "fermi_level_above_the_conduction_band_bottom_eV": {"300 K": [-0.06, 0.0, 0.1, 0.33], "600 K": [-0.19, -0.07, 0.07, 0.32], "900 K": [-0.36, -0.18, 0.02, 0.29]}, "conductivity_mass_in_electron_masses": {"300 K": [0.55, 0.55, 0.56, 0.67], "600 K": [0.57, 0.57, 0.59, 0.71], "900 K": [0.62, 0.62, 0.63, 0.77]}, "seebeck_mass_in_electron_masses": {"300 K": [0.72, 0.74, 0.87, 1.4], "600 K": [0.91, 0.92, 1.0, 1.3], "900 K": [1.1, 1.1, 1.1, 1.3]}, "highest_power_factor_over_relaxation_time_1e10_W_per_m_K2_s": {"300 K": 8.2, "600 K": 26, "900 K": 45}, "doping_at_that_power_factor_per_cm3": {"300 K": 5e+20, "600 K": 5e+20, "900 K": 6e+20}, "seebeck_coefficient_at_that_power_factor_microvolt_per_K": {"300 K": -62, "600 K": -105, "900 K": -135}, "with_a_coefficient_of_at_least_100_microvolt_per_K": {"highest_power_factor_over_relaxation_time_1e10_W_per_m_K2_s": {"300 K": 6.2}, "doping_at_that_power_factor_per_cm3": {"300 K": 1e+20}, "seebeck_coefficient_at_that_power_factor_microvolt_per_K": {"300 K": -101}}, "gap_of_these_bands_eV": 5.81}, "structure": {"cell": {"a": 10.554, "b": 6.095, "c": 6.152, "beta": 125.24}, "sites": [["Ba", "4i", 0.2481, 0, 0.7441], ["La", "2a", 0, 0, 0], ["Sb", "2d", 0, 0.5, 0.5], ["O", "4i", 0.2721, 0, 0.2139], ["O", "8j", 0.0312, 0.2689, 0.3045]], "relaxed_in": "r²SCAN", "starting_structure": "a calculated one from the Materials Project"}, "ground_state": {"method": "r²SCAN", "program": "dft", "energy_above_hull_meV_per_atom": 0, "magnetic_order": "none"}, "notes_on_the_results": {"notes": ["The bands are r²SCAN's, corrected by a fit to HSE06's own levels at 55 k-points. Near the edges the fit misses a point that is left out of it by about 4 meV, on average.", "The bands have a gap of 5.81 eV, against a gap of 4.80 eV in r²SCAN with spin–orbit coupling. HSE06 places f bands only roughly, so these results would be unreliable if the narrow f bands of La lay near a band edge, which this calculation doesn't tell.", "Within 0.3 eV of their bottom, the conduction bands have minima at the zone-boundary point k = (1, 0, 0) (one valley), at Γ (one valley, 0.04 eV higher) and at the zone-boundary point k = (0.5, 0.5, −0.5) (2 valleys, 0.17 eV higher). Here k is in the reciprocal axes of the conventional cell. Valleys with a barrier of under 15 meV between them count as one.", "The highest power factor is sought among the dopings of 10¹⁷ to 10²¹ per cm³ that give the coefficient the carriers' own sign, and leave the Fermi level within 0.5 eV of the gap. At 300 K its coefficient is under 100 μV/K in size, so the carriers' own conduction of heat would leave a poor thermoelectric.", "The remaining notes are on the crystal's structure and ground state.", "The crystal's relaxation began in space group P2_1/c with 20 atoms in the primitive cell, and ended within 0.03 Å of the higher symmetry of space group C2/m."]}, "run_times": {"this_property": ["r²SCAN+SOC single point with band energies, 7 runs (10 atoms, 60 k-points): from 7 s (bands at 7 k-points) to 26 s (bands at 110 k-points) on 16 vCPUs (AMD EPYC), summing to 2.0 min.", "Gaussian-process model of a hybrid's correction to the bands, 3 runs: 2 to 4 s each on 4 vCPUs, summing to 8 s.", "HSE06+SOC single point with band energies, 2 runs (10 atoms, 3×3×3 k-mesh, light settings): 61 s (bands at 20 k-points) and 83 s (bands at 25 k-points) on 16 vCPUs (AMD EPYC).", "BoltzTraP2, band interpolation and Boltzmann transport (10 atoms, 15 bands, 367 irreducible k-points): 8 s on 4 vCPUs (Intel Xeon).", "BoltzTraP2, band interpolation and search for valleys (10 atoms, 15 bands, 367 irreducible k-points): 4 s on 4 vCPUs (Intel Xeon).", "Together these used 71 vCPU-minutes."]}}